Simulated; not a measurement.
{"formula": "C8H3NOS2", "space_group": "P2_1/c", "property": "relaxed structure and formation energy", "method": {"name": "r²SCAN+rVV10", "program": "dft", "known_error": "On molecular and organic crystals with hydrogen in our tests, none with a Hubbard U, it put 14 formation energies 0.1 eV per atom below their measured enthalpies, and made volumes 5% too small, on average. Its competing phases and elements may have used any of our builds. Put on one zero, their energies agreed within 0.13 meV per atom in nine of ten, but about one magnetic run in fifty ended in another state."}, "notes": ["A learned potential took the relaxation's first steps, and DFT finished it. No distortion of lower symmetry was looked for, except any that an order of spins or orbitals brings, so the crystal may be unstable against one.", "The hull is built from a list of measured and predicted phases of these elements, in the same method. Most of those were relaxed by a learned potential and then loosely by DFT, which in a few left the potential's cell as it was.", "The formation energy leaves out zero-point energy, which matters with so much hydrogen.", "The cohesive energy is relative to free atoms, and not to free molecules.", "An organic compound can lie far above the hull and still keep, since its bonds change only over high barriers.", "The groups are judged by their atoms' distances, and leave out bonds to metals.", "A label such as C1 counts that element's sites, in the structure's order.", "The formation energy is relative to graphite, H₂ molecules, O₂ molecules, N₂ molecules and orthorhombic S₈.", "Our list of phases has no other structure of this formula, so none was compared.", "In a crystal of molecules, the gap in r²SCAN+rVV10 was typically 35 to 45% narrower than by G₀W₀ in our tests."], "values": {"formation_energy_eV_per_atom": 0.021, "energy_above_hull_meV_per_atom": 289, "cohesive_energy_eV_per_atom": 5.48, "band_gap_eV": 2.87, "gap_is_direct": false, "least_direct_gap_eV": 3.0, "density_g_per_cm3": 1.7, "volume_Å3_per_atom": 12.57, "magnetic_order": "none", "covalent_groups_of_non_metals_per_formula_unit": {"C8H3NOS2": 1}, "dimensions_of_bonding": 0, "is_polar": false, "nearest_neighbours_Å": {"C–H": 1.08, "C–N": 1.16, "C–O": 1.2, "C–C": 1.39, "C–S": 1.73}, "neighbours": {"C1": "1 N at 1.16 Å and 1 C at 1.42 Å (N–C–C 178°)", "C2": "3 C (1 at 1.40, 1 at 1.41 and 1 at 1.42 Å)", "C3 and C6": "2 C at 1.39 to 1.41 Å (119 to 121° apart) and 1 S at 1.73 to 1.74 Å", "C4, C7 and C8": "1 H at 1.08 Å and 2 C at 1.39 to 1.40 Å (C–C–C 120 to 121°)", "C5": "1 O at 1.20 Å and 2 S at 1.77 and 1.79 Å", "H1, H2 and H3": "1 C at 1.08 Å", "O": "1 C at 1.20 Å", "N": "1 C at 1.16 Å", "S1 and S2": "2 C at 1.73 to 1.79 Å (96 to 97° apart)"}, "lowest_mixture_of_other_formulas": [{"formula": "C", "share_of_atoms": 0.533}, {"formula": "(NH4)2SO4", "space_group": "Pna2_1", "share_of_atoms": 0.25, "formation_energy_eV_per_atom": -0.92, "structure_is_from": "the Materials Project"}, {"formula": "(NH4)2S5", "space_group": "P2_1/c", "share_of_atoms": 0.125, "formation_energy_eV_per_atom": -0.3, "structure_is_from": "the Materials Project"}, {"formula": "S", "share_of_atoms": 0.075}, {"formula": "N2", "space_group": "P4_2/mnm", "share_of_atoms": 0.017, "formation_energy_eV_per_atom": -0.047, "structure_is_from": "the Materials Project"}], "energy_above_that_mixture_meV_per_atom": 289}, "structure": {"cell": {"a": 3.779, "b": 14.75, "c": 13.547, "beta": 92.91}, "sites": [["C", "4e", 0.0344, 0.1418, 0.009], ["C", "4e", 0.1095, 0.6675, 0.4003], ["C", "4e", 0.1737, 0.7402, 0.8822], ["C", "4e", 0.181, 0.6027, 0.3286], ["C", "4e", 0.2279, 0.5639, 0.8915], ["C", "4e", 0.3069, 0.7143, 0.7917], ["C", "4e", 0.3126, 0.6301, 0.2395], ["C", "4e", 0.3766, 0.721, 0.2205], ["H", "4e", 0.1334, 0.5317, 0.3439], ["H", "4e", 0.3676, 0.5808, 0.1832], ["H", "4e", 0.4823, 0.742, 0.1512], ["O", "4e", 0.2229, 0.0145, 0.4164], ["N", "4e", 0.1582, 0.1236, 0.9351], ["S", "4e", 0.0887, 0.6555, 0.9664], ["S", "4e", 0.3738, 0.5989, 0.7753]], "relaxed_in": "r²SCAN+rVV10", "before_relaxation": {"source": "a measured one from the Crystallography Open Database", "space_group": "P2_1/c", "cell": {"a": 3.835, "b": 14.821, "c": 13.772, "beta": 92.23}, "sites": [["C", "4e", 0.0447, 0.1435, 0.0091], ["C", "4e", 0.1007, 0.6688, 0.399], ["C", "4e", 0.1664, 0.7401, 0.881], ["C", "4e", 0.1699, 0.6043, 0.329], ["C", "4e", 0.227, 0.5651, 0.8893], ["C", "4e", 0.3013, 0.7144, 0.792], ["C", "4e", 0.3021, 0.6315, 0.2411], ["C", "4e", 0.3698, 0.7207, 0.2215], ["H", "4e", 0.1272, 0.5423, 0.3411], ["H", "4e", 0.347, 0.5873, 0.1932], ["H", "4e", 0.4614, 0.7379, 0.1611], ["O", "4e", 0.2236, 0.0125, 0.4142], ["N", "4e", 0.1635, 0.1249, 0.937], ["S", "4e", 0.0823, 0.655, 0.9642], ["S", "4e", 0.372, 0.5998, 0.7756]]}}, "measured": ["Measured at 150 K: a = 3.835 Å, b = 14.821 Å, c = 13.772 Å and β = 92.23° (Lopes et al., CrystEngComm, 2019; COD 7231926). The relaxed volume is 3.6% smaller. In the measured cell, the relaxed fractional coordinates put every atom but H within 0.06 Å of its measured place, and every H within 0.19 Å. A measured place of H is often rough, above all where it was found with X-rays, which hardly see H and put it too near the atom that it is bonded to."], "notes_on_the_results": {"notes": ["The strongest bonds, judged by their lengths, form separate C₈H₃ONS₂ groups, and the shortest contact between those is H–O at 2.32 Å. Between atoms other than H it is O–S at 2.90 Å.", "No moments survive from a start with parallel spins.", "The band gap is indirect, from Γ to the zone-boundary point k = (0.5, 0, 0). The least direct gap lies at Γ. Here k is in the reciprocal axes of the conventional cell."]}, "run_times": {"relaxation_and_ground_state": ["The learned potential PET-MAD, first guess at the structure, which DFT may not use (60 atoms): 25 s on 4 vCPUs (Intel Xeon).", "r²SCAN+rVV10 single point (60 atoms, 12 k-points, spin-polarised): 17 s on 16 vCPUs (AMD EPYC).", "r²SCAN+rVV10 relaxation, 2 runs (60 atoms): 18 s (56 k-points, 2 steps) and 37 s (12 k-points, 11 steps) on 16 vCPUs (AMD EPYC).", "r²SCAN+rVV10 single point with band energies, 3 runs (60 atoms, 12 k-points): from 15 s (bands at 20 k-points) to 28 s (bands at 40 k-points) on 16 vCPUs, summing to 66 s.", "Together these used 38 vCPU-minutes."]}}